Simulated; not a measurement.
{"formula": "SrSeF6", "space_group": "Fm-3m", "property": "Bader charges", "method": {"name": "r²SCAN, with Bader's analysis of the density", "program": "our DFT code", "known_error": "In our tests on over 100 crystals, our DFT code's and VASP's mean charges of an element differed by 0.01 e in the median, and by about 0.3 e at most, in perchlorates, where our DFT code's match a calculation with all the electrons."}, "notes": ["A Bader charge is not an oxidation state: in a salt it's usually smaller, and in an alloy it also counts how the atoms share the space.", "Our own script averages the atoms' charges, and gives any maximum of the density on a bond between two like atoms of a non-metal or metalloid to those atoms.", "The remaining notes are on the crystal's structure and ground state.", "The gap of a halide in r²SCAN is typically 25 to 35% too narrow, by our tests."], "values": {"mean_charges_e": {"Sr": 1.77, "Se": 2.41, "F": -0.7}, "mean_basin_volumes_Å3": {"Sr": 18.0, "Se": 9.4, "F": 17.4}}, "structure": {"cell": {"a": 8.703}, "sites": [["Sr", "4a", 0, 0, 0], ["Se", "4b", 0.5, 0.5, 0.5], ["F", "24e", 0.2773, 0, 0]], "relaxed_in": "r²SCAN", "starting_structure": "a calculated one, made by putting other elements into a structure from the Materials Project or the Crystallography Open Database and relaxing it with the learned potential PET-OMat"}, "ground_state": {"method": "r²SCAN", "program": "our DFT code", "energy_above_hull_meV_per_atom": 116, "magnetic_order": "none"}, "notes_on_the_results": {"notes": ["The basins leave out 20% of the cell, where the density is under 0.001 electrons per bohr³."]}, "run_times": {"this_property": ["Our DFT code, r²SCAN single point with Bader charges (8 atoms, 6×6×6 k-mesh): 7 s on 4 vCPUs (Intel Xeon)."]}}